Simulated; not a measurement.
{"formula": "Ca2YZn3", "space_group": "P4/mmm", "property": "relaxed structure and formation energy", "method": {"name": "r²SCAN", "program": "dft", "known_error": "On alloys and other crystals with few anions or none in our tests, it missed measured formation enthalpies by 0.05 eV per atom and volumes by 1.5% on average. Its competing phases and elements may have used any of our builds. Put on one zero, their energies agreed within 0.13 meV per atom in nine of ten, but about one magnetic run in fifty ended in another state."}, "notes": ["A learned potential took the relaxation's first steps, and DFT finished it. No distortion of lower symmetry was looked for, except any that an order of spins or orbitals brings, so the crystal may be unstable against one.", "The hull is built from a list of measured and predicted phases of these elements, in the same method. Most of those were relaxed by a learned potential and then loosely by DFT, which in a few left the potential's cell as it was.", "In our tests the cohesive energies of 22 transition metals missed by 0.4 eV per atom on average, and a compound carries its elements' errors in proportion.", "The states at the Fermi level are averaged over about 0.1 eV.", "A label such as Zn1 counts that element's sites, in the structure's order.", "The formation energy is relative to fcc Ca, hcp Y (ferromagnetic in r²SCAN, unlike the real metal; the moments lower that metal by about 40 meV per Y atom) and hcp Zn."], "structure": {"cell": {"a": 3.619, "c": 10.869}, "sites": [["Ca", "2g", 0, 0, 0.3304], ["Y", "1a", 0, 0, 0], ["Zn", "1d", 0.5, 0.5, 0.5], ["Zn", "2h", 0.5, 0.5, 0.1552]], "relaxed_in": "r²SCAN", "before_relaxation": {"source": "a calculated one from the Alexandria database", "space_group": "P4/mmm", "cell": {"a": 3.644, "c": 10.928}, "sites": [["Ca", "2g", 0, 0, 0.3306], ["Y", "1a", 0, 0, 0], ["Zn", "1d", 0.5, 0.5, 0.5], ["Zn", "2h", 0.5, 0.5, 0.1543]]}}, "values": {"formation_energy_eV_per_atom": -0.286, "energy_above_hull_meV_per_atom": 26, "cohesive_energy_eV_per_atom": 2.4, "band_gap_eV": 0.0, "states_at_fermi_level_per_eV_per_atom": 0.59, "unenhanced_sommerfeld_coefficient_mJ_per_K2_per_mol_of_atoms": 1.39, "density_g_per_cm3": 4.26, "volume_Å3_per_atom": 23.73, "magnetic_order": "none", "dimensions_of_bonding": 3, "is_polar": false, "nearest_neighbours_Å": {"Y–Zn": 3.07, "Ca–Zn": 3.15}, "neighbours": {"Ca": "8 Zn (4 at 3.15 and 4 at 3.19 Å), 1 Y at 3.59 Å and 5 Ca (4 at 3.62 and 1 at 3.69 Å)", "Y": "8 Zn at 3.07 Å, 2 Ca at 3.59 Å and 4 Y at 3.62 Å", "Zn1": "8 Ca at 3.15 Å", "Zn2": "4 Y at 3.07 Å and 4 Ca at 3.19 Å"}, "shortest_distances_of_other_pairs_Å": {"Zn–Zn": 3.37}, "lowest_mixture_of_other_formulas": [{"formula": "Ca2Zn", "space_group": "I4/mmm", "share_of_atoms": 0.5, "formation_energy_eV_per_atom": -0.171, "structure_is_by_analogy": true}, {"formula": "YZn2", "space_group": "Imma", "share_of_atoms": 0.5, "formation_energy_eV_per_atom": -0.453, "structure_is_by_analogy": true}], "energy_above_that_mixture_meV_per_atom": 26}, "notes_on_the_results": {"notes": ["Another structure of this formula, one from Alexandria in space group Cmmm, lies 4 meV per atom below the crystal, which counts as a tie, and has nearly the same volume.", "No lower state came from starting with parallel or opposed spins."]}, "run_times": {"relaxation_and_ground_state": ["The learned potential PET-MAD, first guess at the structure, which DFT may not use (6 atoms): 16 s on 4 vCPUs (AMD EPYC).", "r²SCAN single point, 10 runs: from 10 s (6 atoms, 100 k-points, spin-polarised) to 19 s (12 atoms, 128 k-points, spin-polarised, light settings) on 4 vCPUs (AMD EPYC), summing to 2.3 min.", "r²SCAN relaxation (6 atoms, 256 k-points, 4 steps): 13 s on 4 vCPUs (AMD EPYC).", "r²SCAN relaxation (6 atoms, 588 k-points, 5 steps): 13 s on 16 vCPUs (AMD EPYC).", "r²SCAN single point with band energies (6 atoms, 324 k-points, bands at 156 k-points): 18 s on 4 vCPUs (AMD EPYC).", "Together these used 16 vCPU-minutes."]}}